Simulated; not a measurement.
{"formula": "Rb4CuAgP2", "space_group": "C2/m", "property": "Bader charges", "method": {"name": "r²SCAN+rVV10, with Bader's analysis of the density", "program": "our DFT code", "known_error": "In our tests on over 100 crystals, our DFT code's and VASP's mean charges of an element differed by 0.01 e in the median, and by about 0.3 e at most, in perchlorates, where our DFT code's match a calculation with all the electrons."}, "notes": ["A Bader charge is not an oxidation state: in a salt it's usually smaller, and in an alloy it also counts how the atoms share the space.", "Our own script averages the atoms' charges, and gives any maximum of the density on a bond between two like atoms of a non-metal or metalloid to those atoms.", "The remaining notes are on the crystal's structure and ground state.", "The gap in r²SCAN+rVV10 is typically 20 to 30% too narrow, by our tests."], "values": {"mean_charges_e": {"Rb": 0.72, "Cu": -0.08, "Ag": -0.23, "P": -1.29}, "mean_basin_volumes_Å3": {"Rb": 28.1, "Cu": 22.8, "Ag": 28.6, "P": 35.5}}, "structure": {"cell": {"a": 7.68, "b": 10.266, "c": 5.963, "beta": 91.67}, "sites": [["Rb", "8j", 0.1414, 0.3307, 0.2506], ["Cu", "2a", 0, 0, 0], ["Ag", "2c", 0, 0, 0.5], ["P", "4i", 0.2332, 0, 0.2317]], "relaxed_in": "r²SCAN+rVV10", "starting_structure": "a calculated one from the Open Quantum Materials Database"}, "ground_state": {"method": "r²SCAN+rVV10", "program": "our DFT code", "energy_above_hull_meV_per_atom": 1, "magnetic_order": "none"}, "run_times": {"this_property": ["Our DFT code, r²SCAN+rVV10 single point with Bader charges (8 atoms, 160 k-points): 36 s on 4 vCPUs (Intel Xeon)."]}}